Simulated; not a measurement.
{"formula": "Zr2CoCu", "space_group": "Amm2", "property": "magnetic moments under pressure", "method": {"name": "r²SCAN, from cells of slightly less and more volume with the shape and atoms relaxed, at 0 K", "program": "dft", "known_error": "In our tests of r²SCAN on three strongly magnetic metals, the net moment's fall with pressure was within 12% of the measured one in two of them, but three times too small in YFe₂, and in 29 crystals whose d ln m/d ln V was 1 or more, another meta-GGA found no magnetic order in half, and typically differed by a factor of two in the rest."}, "notes": ["The remaining notes are on the crystal's structure and ground state.", "r²SCAN puts the magnetic metals Cr, Fe and Co too low in energy beside many of their compounds, so one that has been made can seem unstable, most of all where that element is among its competing phases.", "r²SCAN can give a metal moments that are too large, or that the real one lacks, and can choose the wrong order."], "caution": "Some of these results are doubtful; see the notes after them.", "structure": {"cell": {"a": 4.171, "b": 3.255, "c": 10.025}, "sites": [["Zr", "2a", 0, 0, 0], ["Zr", "2b", 0.5, 0, 0.28], ["Co", "2a", 0, 0, 0.7227], ["Cu", "2b", 0.5, 0, 0.5598]], "relaxed_in": "r²SCAN", "starting_structure": "a calculated one, made by putting other elements into a structure from the Materials Project or the Crystallography Open Database and relaxing it with the learned potential PET-OMat"}, "values": {"log_moment_slope_with_log_volume": 2.75, "hydrostatic_bulk_modulus_GPa": 128}, "ground_state": {"method": "r²SCAN", "program": "dft", "energy_above_hull_meV_per_atom": 44, "magnetic_order": "antiferromagnetic"}, "notes_on_the_results": {"notes": ["With 2% less and more volume (steps of 0.02 in ln V), and the shape and atoms relaxed, in the same magnetic order, the pressure changes by +2.66 and −2.45 GPa, which is a bulk modulus of 128 GPa. Each 1% of volume changes a by 0.31%, b by 0.40% and c by 0.29%.", "The integral of the spin density's size, which is 0.43 μB per atom, changes by −5.60% when squeezed and by +5.39% when stretched, so d ln m/d ln V is 2.75.", "In this method a strain lowers the structure's energy, so it is mechanically unstable, and these results are for it with its symmetry kept.", "The remaining notes are on the crystal's structure and ground state.", "Another structure of this formula, one from OQMD in space group P2_1/m, lies 5 meV per atom below the crystal."]}, "run_times": {"this_property": ["r²SCAN relaxation in a fixed cell, 6 runs (8 atoms, 648 k-points, spin-polarised): from 34 s (3 steps) to 92 s (4 steps) on 16 vCPUs, summing to 6.8 min."]}}